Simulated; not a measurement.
{"formula": "YMg3Cu2", "space_group": "P6_3/mmc", "property": "orbital make-up of the electronic states", "method": {"name": "r²SCAN, with Löwdin's projections of the states", "program": "our DFT code", "known_error": "In our tests on 61 crystals, our DFT code and VASP agreed within 0.05 eV on a centre and 1 point on a share nine times in ten, but another choice of orbitals often changes a share by 10 to 60% of itself, and typically moves a centre by 0.1 eV, or by 0.3 for an early metal's d and 0.7 for a metal's p."}, "notes": ["Our DFT code projects the states on free atoms' orbitals, made orthogonal by Löwdin's method, and our own script averages over energy, so counts and shares are approximate.", "A shell's centre is the mean energy of the middle 80% of its filled states, over all its element's atoms, and its marks are the means around their 10% and 90% points. Its count includes its share of the bonds, so a formally empty shell has one too.", "Energies are from the Fermi level, and states are counted down to −12 eV, or −17 for Y 4d. A shell may have gaps between its marks, so its centre is a mean and needn't be a level. Weight in a distant band can pull a mark far out, and the centre too.", "Densities of states are of both spins, and are converged to about 5%, except beside narrow peaks and in dips. Those at the Fermi level are averaged over about 0.1 eV, so beside a steep edge they take in its tail.", "The d shell of Y is wide enough to take in part of the neighbours' states, so its weight in the filled states and at the Fermi level can be too high."], "caution": "Some of these results are doubtful; see the notes after them.", "structure": {"cell": {"a": 4.598, "c": 12.744}, "sites": [["Y", "2b", 0, 0, 0.25], ["Mg", "2a", 0, 0, 0], ["Mg", "4f", "1/3", "2/3", 0.088], ["Cu", "4f", "1/3", "2/3", 0.6378]], "relaxed_in": "r²SCAN", "starting_structure": "a calculated one from the Alexandria database"}, "values": {"filled_shells": {"Y 4d": {"electrons_per_atom": 2.6, "centre_eV": -1.66, "lower_mark_eV": -3.9, "upper_mark_eV": -0.2}, "Cu 3d": {"electrons_per_atom": 9.8, "centre_eV": -2.99, "lower_mark_eV": -3.4, "upper_mark_eV": -2.5}}, "states_at_the_fermi_level_per_eV_per_atom": 0.63, "mean_states_per_eV_per_atom_in_ranges_from_the_fermi_level": {"−1.5 to 0 eV": 0.48, "−0.3 to 0 eV": 0.59, "0 to 0.3 eV": 0.51, "0 to 1.5 eV": 0.43}, "shares_at_the_fermi_level_percent": {"Y 4d": 44, "Cu 3d": 5, "the rest": 51}, "states_at_the_fermi_level_per_eV_per_atom_of_its_element": {"Y 4d": 1.66, "Cu 3d": 0.1}}, "ground_state": {"method": "r²SCAN", "program": "our DFT code", "energy_above_hull_meV_per_atom": 74, "magnetic_order": "none"}, "notes_on_the_results": {"notes": ["Within 1.5 eV of the Fermi level the density of states, per eV and atom and averaged over about 0.1 eV, is highest (0.63) at the Fermi level. Within 1.5 eV of the Fermi level it is lowest (0.34) at +1.00 eV.", "The rest of the states lies in shells that aren't named, such as most elements' outer s, or in no orbital, as between the atoms. At the Fermi level it is so large that the named shells are a poor description. Most metals' empty p shells aren't projected on, so their neighbours' counts and shares take in part of that weight."]}, "run_times": {"this_property": ["Our DFT code, r²SCAN single point with density of states (12 atoms, 243 k-points, 1,734-point k-mesh for the density of states): 16 s on 16 vCPUs (Intel Xeon)."]}}